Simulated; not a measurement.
{"formula": "Mg3Sn", "space_group": "P6_3/mmc", "property": "orbital make-up of the electronic states", "method": {"name": "r²SCAN, with Löwdin's projections of the states", "program": "our DFT code", "known_error": "In our tests on 61 crystals, our DFT code and VASP agreed within 0.05 eV on a centre and 1 point on a share nine times in ten, but another choice of orbitals often changes a share by 10 to 60% of itself, and typically moves a centre by 0.1 eV, or by 0.3 for an early metal's d and 0.7 for a metal's p."}, "notes": ["Our DFT code projects the states on free atoms' orbitals, made orthogonal by Löwdin's method, and our own script averages over energy, so counts and shares are approximate.", "A shell's centre is the mean energy of the middle 80% of its filled states, over all its element's atoms, and its marks are the means around their 10% and 90% points. Its count includes its share of the bonds, so a formally empty shell has one too.", "Energies are from the Fermi level, and states are counted down to −17 eV. A shell may have gaps between its marks, so its centre is a mean and needn't be a level. Weight in a distant band can pull a mark far out, and the centre too.", "Densities of states are of both spins, and are converged to about 5%, except beside narrow peaks and in dips. Those at the Fermi level are averaged over about 0.1 eV, so beside a steep edge they take in its tail.", "These states are calculated without spin–orbit coupling, which would split Sn 5p.", "The remaining notes are on the crystal's structure and ground state.", "A real form can lie above another if it is made at high pressure or temperature. DFT can also misrank two forms, as r²SCAN puts rutile above anatase, and hcp Co above bcc."], "caution": "Some of these results are doubtful; see the notes after them.", "values": {"filled_shells": {"Sn 5s": {"electrons_per_atom": 1.8, "centre_eV": -7.63, "lower_mark_eV": -9.2, "upper_mark_eV": -3.2}, "Sn 5p": {"electrons_per_atom": 4.2, "centre_eV": -2.94, "lower_mark_eV": -5.2, "upper_mark_eV": -0.8}}, "states_at_the_fermi_level_per_eV_per_atom": 0.45, "mean_states_per_eV_per_atom_in_ranges_from_the_fermi_level": {"−1.5 to 0 eV": 0.33, "−0.3 to 0 eV": 0.36, "0 to 0.3 eV": 0.44, "0 to 1.5 eV": 0.4}, "shares_at_the_fermi_level_percent": {"Sn 5p": 28, "Sn 5s": 2, "the rest": 69}, "states_at_the_fermi_level_per_eV_per_atom_of_its_element": {"Sn 5s": 0.042, "Sn 5p": 0.51}}, "structure": {"cell": {"a": 6.28, "c": 5.194}, "sites": [["Mg", "6h", 0.8342, 0.6684, 0.25], ["Sn", "2c", "1/3", "2/3", 0.25]], "relaxed_in": "r²SCAN", "starting_structure": "a calculated one from the Materials Project"}, "ground_state": {"method": "r²SCAN", "program": "our DFT code", "energy_above_hull_meV_per_atom": 83, "magnetic_order": "none"}, "notes_on_the_results": {"notes": ["Within 1.5 eV of the Fermi level the density of states, per eV and atom and averaged over about 0.1 eV, is highest (0.50) at +1.25 eV. Within 1.5 eV of the Fermi level it is lowest (0.26) at −1.15 eV.", "The rest of the states lies in shells that aren't named, such as most elements' outer s, or in no orbital, as between the atoms. At the Fermi level it is so large that the named shells are a poor description. Most metals' empty p shells aren't projected on, so their neighbours' counts and shares take in part of that weight.", "The remaining notes are on the crystal's structure and ground state.", "Another structure of this formula, one from the Materials Project in space group Pm-3m, lies 32 meV per atom below the crystal."]}, "run_times": {"this_property": ["Our DFT code, r²SCAN single point with density of states (8 atoms, 7×7×7 k-mesh, 1,872-point k-mesh for the density of states): 18 s on 4 vCPUs (AMD EPYC)."]}}